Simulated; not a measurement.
{"formula": "CsYMo2O8", "space_group": "P2/c", "property": "refractive index and optical absorption", "method": {"name": "r²SCAN by independent particles, moved to HSE06's gap, without excitons, local fields, phonons or spin–orbit coupling", "program": "dft", "known_error": "In our tests on 54 crystals with direct gaps over 1.2 eV, it missed the refractive index measured below the gap by 3% on average, while Abbe numbers were about a quarter too high, and absorption near the edge was often only half the measured."}, "notes": ["The onsets share the error of HSE06's gap. In our tests on 35 oxides of early transition metals to which it gave over 4 eV, HSE06's gap was always wider than the measured one, mostly an edge of absorption, by 1.0 eV on average.", "The remaining notes are on the crystal's structure and ground state.", "In a wide-gap oxide of Ti, V, Nb, Ta, Mo or W, the gap in r²SCAN is typically 0 to 15% below the measured edge of absorption, by our tests."], "structure": {"cell": {"a": 9.654, "b": 5.036, "c": 8.002, "beta": 93.01}, "sites": [["Cs", "2e", 0, 0.0602, 0.25], ["Y", "2f", 0.5, -0.0013, 0.25], ["Mo", "4g", 0.3064, 0.4783, 0.4874], ["O", "4g", 0.1421, 0.3883, 0.9746], ["O", "4g", 0.3161, 0.26, 0.3137], ["O", "4g", 0.3157, 0.2632, 0.6637], ["O", "4g", 0.434, 0.2503, 0.9959]], "relaxed_in": "r²SCAN", "starting_structure": "a calculated one from the Materials Project"}, "values": {"refractive_index_at_long_wavelengths": 1.96, "electronic_permittivity": 3.84, "refractive_index_at_589_nm": 2.0, "refractive_index_at_589_nm_by_polarisation": {"at 11° from c": 1.99, "along b": 2.01, "at 14° from a": 2.01}, "birefringence_at_long_wavelengths": 0.027, "birefringence_at_589_nm": 0.027, "abbe_number": 30, "onset_of_direct_absorption_at_1_per_μm_eV": 5.3, "onset_above_band_gap_eV": 0.28, "onset_of_direct_absorption_at_10_per_μm_eV": 5.48, "direct_absorption_at_589_nm_per_μm": 0, "efficiency_of_an_ideal_solar_cell_0.5_μm_thick_by_direct_absorption_percent": 0.0}, "ground_state": {"method": "r²SCAN", "program": "dft", "energy_above_hull_meV_per_atom": 0, "magnetic_order": "none"}, "notes_on_the_results": {"notes": ["Every transition is moved up by 1.07 eV, which makes the least direct gap 5.03 eV, as in HSE06. That is also its band gap, to within 0.02 eV.", "The transition across r²SCAN's least direct gap, at Γ, is forbidden or nearly so: its Kane energy 2|p|²/m is under 0.01 eV. The first transition at that point whose mean Kane energy is 1 eV or more lies 0.56 eV higher.", "Some polarisation reaches 1 per μm at 5.23 eV, and at 5.38 eV all of them do, a spread of 0.15 eV. The first polarisation lies along b and the last at 21° from a, 90° apart.", "Up to 12 eV, the mean ε₂, smoothed, has peaks of 6.4 at 6.1 eV and 6.1 at 9.1 eV."]}, "run_times": {"this_property": ["HSE06 single point with band energies (24 atoms, 18 k-points, bands at 7 k-points): 36 s on 16 vCPUs (AMD EPYC).", "r²SCAN single point with independent-particle optics, 2 runs (24 atoms, 48 k-points): 40 s (1 k-point for the optics, 75 empty bands) and 9.8 min (110 empty bands) on 4 vCPUs (AMD EPYC).", "Together these used 52 vCPU-minutes."]}}